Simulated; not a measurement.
{"property": "adsorption energy beyond DFT", "adsorbate": "H", "adsorbate_name": "hydrogen atom", "adsorbate_formula": "H", "surface": "W(110), with half a layer of O in threefold hollows (2×1)", "series": ["Adsorption of single atoms on W(110), with half a layer of O in threefold hollows (2×1), changing the element", "Adsorption of H on metals with adsorbed O, changing the metal, with its usual cover of O"], "definition": "The energy of the slab with one adsorbate, less those of the relaxed clean slab and the free adsorbate, so that a negative one means binding. It has no zero-point, thermal or spin–orbit term.", "slab": "The slab was cut from the bulk crystal, with 4 atomic layers. The lowest 2 are held at the bulk's places. Its cell has 64 W and 8 O, and one adsorbate on one side, which is 0.88 per nm².", "structures": "A value beyond DFT is from single points on r²SCAN+rVV10's lattice and structures, and not at its own minimum. The structure with the adsorbate is the lowest found in which it stays whole, from poses that learned potentials proposed. It is bonded to 3 W of the surface, in a hollow with no atom of the next layer beneath it.", "methods": {"RPA": "Exact exchange and the RPA's correlation on PBEsol's orbitals, with PAW, cutoffs of 570 eV for the orbitals and 200 eV for the response, and the DFT code's own corrections for that cutoff and for the mesh. It takes the whole slab, without spin, in a cell 20 Å high, with a shifted 2×2 mesh, and the free adsorbate in a box, spin-polarised, with 1 unpaired electron. The slab has Fermi–Dirac smearing of 0.1 eV.", "the functionals": "Plane-wave PAW DFT, with a dipole correction and Gaussian smearing of 0.2 eV, extrapolated to none. r²SCAN+rVV10 relaxed the slabs at a cutoff of 570 eV with a Γ-centred 3×3 mesh. rev-vdW-DF2, vdW-DF2 and RPBE each relaxed the lowest structure and its references again, with no search of its own (so a looser form may be lower in it) and with the slab scaled to its own lattice, at 510 eV (570 for vdW-DF2). The free adsorbate is in a box, at Γ with 0.01 eV of smearing. The DFT code's cutoffs are the middle of a smooth edge, and its single points have its search for lower electronic states. The slab's runs have no spin, and that with the adsorbate was tested for a magnetic state."}, "known_errors": {"beyond DFT": "This sort of face and adsorbate is unchecked against measurements. Against 14 measured energies of H, O, I, CH₃, CO and NO on late transition metals, RPA erred by 0.12 eV (6%) on average, which met our marks; r²SCAN+rVV10 erred by 0.54 eV (27%) in the same cases. In tests of convergence alone, a finer mesh or a higher response cutoff moved the RPA by 0.01 eV (1%) on average.", "the functionals": "This sort of face wasn't checked against measurements. On others r²SCAN+rVV10 mostly bound small adsorbates too strongly, with mean errors of 23% for atoms, radicals and CO on bare metals, 31% for other molecules there and 41% on bare conducting compounds. Against the RPA on its own structures, on Cu, Ru, Mo and TiN, r²SCAN+rVV10 bound molecules more strongly by 0.42 eV on average (44%, in 38 cases), and atoms and radicals by 0.45 eV (12%, in 17). rev-vdW-DF2 did so by 21% and 13%. In 70 random cases, two searches that were at least as thorough as this one differed by over 0.05 eV in five (by up to 1.2 eV, or about 50%), and in a sixth only one of them found a minimum with the molecule whole. So a lower structure is missed in a few per cent or more. In 25 cases, 1.3 to 2 times the area moved the energy by 0.02 eV on average (1%), and 0.19 at most. On ten metallic faces two more held layers moved CO's and O's energies by 0.06 eV on average (2%), and by 0.13 at most."}, "adsorption_energy_eV": {"RPA": -2.76, "r²SCAN+rVV10": -2.88, "rev-vdW-DF2": -2.88, "vdW-DF2": -2.64, "RPBE": -2.63}, "agreement": "All the methods agree on the sign.", "structure": {"about": "In Å, from the slab's nearest atom, with z along the outward normal.", "cell_ang": [[10.951, 0.0, 0.0], [-3.65, 10.325, 0.0], [0.0, 0.0, 25.0]], "adsorbate": ["H -1.17 0.88 1.14"], "nearest_atoms_of_the_slab": ["W 0.00 0.00 0.00", "W -0.93 2.62 -0.02", "W -2.66 -0.10 0.02", "O 1.47 0.83 1.18", "O -4.04 0.85 1.18", "O 0.54 3.43 1.18", "W -3.56 2.50 0.02", "O -3.13 -1.77 1.18", "W -1.75 1.23 -2.22", "W 1.93 2.49 0.03", "W -1.71 -2.67 0.04"]}, "run_times": ["the RPA on PBEsol's orbitals, in the DFT code, 2 runs (72 to 73 atoms): 181 s each on one H100.", "the RPA on PBEsol's orbitals, for the free adsorbate, in the DFT code (1 atoms): 11 s on one H100."]}